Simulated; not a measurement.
{"formula": "MgIn2S4", "space_group": "P-1", "property": "one free layer's structure and bands, and the energy to peel it off the crystal", "method": {"name": "r²SCAN+rVV10, with HSE06 for the gap that is marked so", "program": "dft", "known_error": "In our tests its exfoliation energies lay within the wide scatter of measurements for three crystals and 35% under the one measurement for a fourth, the gaps of 11 monolayers were on average a fifth narrower than tunnelling spectra give on a substrate (which itself narrows them), and the ionisation energies of three dichalcogenides were within 0.15 eV of the usual values on a substrate, so that with the narrow gaps their affinities came out 0.4 to 0.6 eV too large, while wide-gap BN's ionisation energy was 1.5 eV too small. Those tests were all without HSE06."}, "notes": ["X lies along the layer's a, and Y along its b.", "The layer's values leave out spin–orbit coupling.", "The shortest contact between the crystal's layers is S–S.", "The layer was relaxed with about 14 Å of vacuum between its images, keeping its symmetry, and wasn't tested for distortions or unstable vibrations. Its cell is converged to about 0.3% by its stress, with any steps made between relaxations in fixed cells.", "The space group and the ground state are the bulk crystal's, as are the sizes of the errors in the later notes, though their warnings about the method hold for the layer too.", "The remaining notes are on the crystal's structure and ground state.", "The gap in r²SCAN+rVV10 is typically 20 to 30% too narrow, by our tests."], "caution": "Some of these results are doubtful; see the notes after them.", "values": {"exfoliation_energy_meV_per_Å2": 16.0, "exfoliation_energy_meV_per_atom": 30, "layer_band_gap_eV": 2.43, "layer_gap_is_direct": false, "layer_least_direct_gap_eV": 2.54, "layer_valence_top_at": "a point 0.8 of the way from Γ to X", "layer_conduction_bottom_at": "Γ", "layer_band_gap_hse06_eV": 2.95, "layer_ionisation_energy_eV": 6.79, "layer_electron_affinity_eV": 4.36, "layer_magnetic_order": "none", "layer_thickness_between_outermost_nuclei_Å": 9.58, "layer_strain_when_freed_percent": {"least": -0.3, "greatest": -0.2}, "layer_spacing_in_the_crystal_Å": 12.57, "shortest_contact_between_layers_Å": 3.77}, "structure": {"free_layer": {"layer_group_in_its_standard_setting": "p-1", "cell": {"a": 6.753, "b": 7.798, "gamma": 90.02}, "columns": ["element", "x", "y", "height_Å"], "atoms": [["Mg", 0.9173, 0.6235, -3.785], ["Mg", 0.751, 0.8742, -0.021], ["Mg", 0.249, 0.1258, 0.021], ["Mg", 0.0827, 0.3765, 3.785], ["In", 0.4201, 0.3779, -3.786], ["In", 0.9103, 0.1243, -3.758], ["In", 0.4191, 0.8695, -3.739], ["In", 0.24, 0.6245, -0.003], ["In", 0.76, 0.3755, 0.003], ["In", 0.5809, 0.1305, 3.739], ["In", 0.0897, 0.8757, 3.758], ["In", 0.5799, 0.6221, 3.786], ["S", 0.7525, 0.3761, -4.792], ["S", 0.2475, 0.6244, -4.784], ["S", 0.2494, 0.123, -4.772], ["S", 0.7507, 0.8717, -4.772], ["S", 0.913, 0.6266, -1.368], ["S", 0.4184, 0.3722, -1.335], ["S", 0.919, 0.1211, -1.328], ["S", 0.4159, 0.876, -1.306], ["S", 0.5841, 0.124, 1.306], ["S", 0.081, 0.8789, 1.328], ["S", 0.5816, 0.6278, 1.335], ["S", 0.087, 0.3735, 1.368], ["S", 0.2493, 0.1283, 4.772], ["S", 0.7506, 0.877, 4.772], ["S", 0.7525, 0.3756, 4.784], ["S", 0.2475, 0.6239, 4.792]], "relaxed_in": "r²SCAN+rVV10"}, "bulk_crystal": {"cell": {"a": 6.77, "b": 7.818, "c": 12.769, "alpha": 81.12, "beta": 84.92, "gamma": 89.97}, "sites": [["Mg", "2i", 0.1328, 0.1996, 0.1997], ["Mg", "2i", 0.2493, 0.3747, 0.4985], ["In", "2i", 0.1392, 0.6997, 0.2011], ["In", "2i", 0.2401, 0.8755, 0.5002], ["In", "2i", 0.3699, 0.046, 0.8014], ["In", "2i", 0.3697, 0.5554, 0.7974], ["S", "2i", 0.0988, 0.6478, 0.3945], ["S", "2i", 0.105, 0.154, 0.3918], ["S", "2i", 0.1837, 0.7798, 0.879], ["S", "2i", 0.1865, 0.2815, 0.8785], ["S", "2i", 0.3103, 0.9723, 0.1202], ["S", "2i", 0.3121, 0.467, 0.1217], ["S", "2i", 0.3986, 0.5981, 0.6036], ["S", "2i", 0.4009, 0.1008, 0.6062]], "relaxed_in": "r²SCAN+rVV10", "starting_structure": "a calculated one from the Alexandria database"}}, "ground_state": {"method": "r²SCAN+rVV10", "program": "dft", "energy_above_hull_meV_per_atom": 24, "magnetic_order": "none"}, "notes_on_the_results": {"notes": ["Where the edges lie is less sure than the gap, since other valleys may come close.", "In HSE06, by the DFT code, at the same positions and without spin–orbit coupling, the layer's gap is 2.95 eV, indirect by 0.12 eV. The crystal's gap in HSE06 is 2.66 eV.", "The remaining notes are on the crystal's structure and ground state.", "The crystal lies 24 meV per atom above another structure of this formula, one from the Materials Project in space group Fd-3m."]}, "run_times": {"this_property": ["r²SCAN+rVV10 single point, 14 runs (28 atoms): from 9 s (12 k-points, cell with vacuum) to 16 s (36 k-points) on 16 vCPUs (AMD EPYC), summing to 3.2 min.", "r²SCAN+rVV10 relaxation in a fixed cell, 5 runs (28 atoms, 12 k-points, cell with vacuum): from 17 s (4 steps) to 22 s (6 steps) on 16 vCPUs (AMD EPYC), summing to 97 s.", "r²SCAN+rVV10 single point with band energies, 2 runs (28 atoms, 12 k-points, cell with vacuum): 42 s (bands at 46 k-points) and 44 s (bands at 48 k-points) on 16 vCPUs (AMD EPYC).", "HSE06 single point with band energies, 2 runs (28 atoms): 47 s (9 k-points, bands at 4 k-points, cell with vacuum) and 54 s (18 k-points, bands at 3 k-points) on 32 vCPUs.", "Together these used 2.6 vCPU-hours."]}}